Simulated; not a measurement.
{"formula": "Mn2CoGa", "space_group": "Imm2", "property": "magnetic ground state among collinear orders", "method": {"name": "r²SCAN", "program": "dft", "known_error": "On metals of V to Ni other than oxides and halides in our tests, it told rightly whether a magnet has a net moment or is an antiferromagnet in 82 of 96, made strong magnets' net moments 14% too large on average, and gave moments to 13 of 22 that have no magnetic order."}, "notes": ["The moments are spins alone, and a site's is that within a sphere whose radius is about 0.4 of its atom's shortest bond.", "A label such as Mn1 counts that element's sites, in the structure's order.", "r²SCAN puts the magnetic metals Cr, Fe and Co too low in energy beside many of their compounds, so one that has been made can seem unstable, most of all where that element is among its competing phases.", "Plain r²SCAN's moments in the antiferromagnetic metals that we tested were about right where the measured ones are large, but 1 to 2 μB too high where those are about 2 μB or less. Plain r²SCAN also gives moments, small or large, to many metals that have no magnetic order.", "r²SCAN's large moments on Mn made several metals' volumes over 5% too large in our tests."], "caution": "Some of these results are doubtful; see the notes after them.", "values": {"magnetic_order": "antiferromagnetic", "kind_of_order_is_decided_in_this_method": true, "net_moment_μB_per_formula_unit": 0.0, "site_moments_μB": {"Mn1": [3.53, -3.53], "Mn2": [3.5, -3.5], "Co": [1.7, -1.7], "Ga": [0.04, -0.04]}, "list_of_orders": [{"order": "the ground state's order (spins opposed in none of the Co–Mn2 pairs at 2.53 Å, all of the Mn1–Mn2 pairs at 2.58 Å and none of the Co–Mn1 pairs at 2.59 Å)", "energy_meV_per_magnetic_atom": -126}, {"order": "spins opposed in none of the Co–Mn2 pairs at 2.53 Å, all of the Mn1–Mn2 pairs at 2.58 Å and half of the Co–Mn1 pairs at 2.59 Å", "energy_meV_per_magnetic_atom": -52}, {"order": "spins opposed in all of the Co–Mn2 pairs at 2.53 Å, all of the Mn1–Mn2 pairs at 2.58 Å and none of the Co–Mn1 pairs at 2.59 Å", "energy_meV_per_magnetic_atom": -32}, {"order": "parallel spins", "energy_meV_per_magnetic_atom": 0}]}, "measured": ["Measured on Mn2CoGa (F-43m): net moment 0.512 μB/atom (at 2 K, by magnetometry, on a single crystal).", "Measured on Mn2CoGa (F-43m): saturation moment per atom 0.495 μB (polycrystal, 5 K, SQUID)."], "structure": {"cell": {"a": 3.131, "b": 4.134, "c": 8.096}, "sites": [["Mn", "2a", 0, 0, 0], ["Mn", "2b", 0, 0.5, 0.2465], ["Co", "2a", 0, 0, 0.5008], ["Ga", "2b", 0, 0.5, 0.759]], "relaxed_in": "r²SCAN", "starting_structure": "a calculated one from the Materials Project"}, "ground_state": {"method": "r²SCAN", "program": "dft", "energy_above_hull_meV_per_atom": 40}, "notes_on_the_results": {"notes": ["By their coarse meshes of k-points, the list's energies can be several meV off.", "The crystal's relaxation began in space group F-43m with 4 atoms in the primitive cell, and didn't keep that symmetry.", "The crystal lies 40 meV per atom above another structure of this formula, one from our own calculations in space group Cmcm.", "Spins are parallel out to 2.53 Å, and opposed in all of the Mn1–Mn2 pairs at 2.58 Å and in none of the Co–Mn1 pairs at 2.59 Å. The spins form (001) layers 2.1 Å apart, two up and two down. In the usual cubic axes of the undistorted crystal, they are (100) layers.", "This is the lowest state found from 25 collinear starts. The list's distances and energies, per Mn or Co atom, are from rougher runs with fewer k-points, on one structure close to the final one. With the two compared states relaxed and with the full k-points, this state lies 98 meV per Mn or Co atom below parallel spins. The comparison of the orders leaves out another run of the search, which is ferrimagnetic, with a net 1.9 μB per formula unit, and lies 34 meV per Mn or Co atom above this state, though it may have another k-mesh. The list leaves out further states, from +71 up.", "Parallel spins gain 46 meV per Mn or Co atom by a distortion that changes the crystal's symmetry, to which an opposed order led, and the comparison allows for that."]}}